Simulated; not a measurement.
{"step": "SiH2I2* → SiHI2* + H*", "covered_by": "O*, 23 in the cell, or 17.0 a nm²", "face": "Mo₃Si(110)", "about": "Part of a network of reactions for the thermal atomic layer deposition of Mo3Si on itself. The slab was cut from the crystal at rev-vdW-DF2's lattice (a = 4.891 Å), and is 6.7 Å thick, with its lowest 44% of atoms held and Si outermost. In rev-vdW-DF2 it had the lowest surface energy of 15 endings of 5 low-index faces that aren't polar, each in its smallest cell, at chemical potentials midway between those of the film's equilibria with its two neighbouring solids. In rev-vdW-DF2's tests of this slab with Cl, CO and an adatom, a finer k-mesh than the energies' moved an energy of adsorption by up to 0.008 eV (0.5%), a wider cell (where the site was the same) by 0.005 eV (0.3%), and more held layers by 0.05 eV (3.1%), where the percentages are of those energies' mean size.", "method": "Plane-wave PAW DFT in our DFT code. rev-vdW-DF2 made the structures and vibrations, from starts that learned potentials proposed, and r²SCAN+rVV10, optB88-vdW and RPBE are single points on those structures. optB88-vdW is close kin to rev-vdW-DF2, so their agreement shows little. RPBE has no dispersion, so it binds large fragments too weakly, to the slab and to each other. A star marks what is adsorbed. Energies are electronic, with no zero-point energy unless they say so. PET-MAD ran with D3 dispersion. The slab is Mo48Si24, with its lowest 32 atoms held, in a cell of 1.35 nm² by 25 Å, with a dipole correction. Its k-mesh is 2×2 shifted for structures and 3×3 shifted for energies, which are extrapolated from a Gaussian smearing of 0.2 eV. Each energy had a search for lower electronic states. rev-vdW-DF2's also tested for a magnet, and the other methods have spin only where it found one. In a bond or a structure the slab's atoms are marked (s) and the layer's (l), and z is from the slab's highest atom under the layer alone. Atoms count as bonded within 1.22 times the sum of their covalent radii plus 0.1 Å, and hollows of different stacking aren't told apart. Wavenumbers are with the slab held still, so by the reduced mass the stretch of a bond to one of its atoms is too low, by up to about half where that atom is much the lighter. The layer is held still too, so the stretch of a heavy atom's bond to one of its light atoms can be several times too low. The layer's copies are spectators, and whatever the equation names is added to them. Every structure has that same count, which stay whole on the slab but are arranged anew, and its energy is taken against the layer alone, as its own search arranged it, which needn't be the lowest way. What is added can squeeze the spectators into the rest of a small cell, which can cost more than on a wide face at this coverage. Only a metal atom that is added, bare or in a complex, may bond to spectators, and not if one of its ligands is their like. Any other bond to one counts as another species, and so as another step. Whether such a layer would form, or last at a process's temperature, isn't tested here. Each reactant and product is at its lowest found, in a cell of its own with the whole layer. But SiH2I2* was sought by landing the free molecule, so a lower form may lie behind a barrier. A path may pass through such a form, and the values still count from the given one.", "the_layer_alone_in_rev-vdW-DF2": {"copies_by_their_bonds": {"O to 2 Mo and 1 Si": 15, "O to 1 Mo and 1 Si": 3, "O to 2 Si": 2, "O to 1 Mo and 2 Si": 1, "O to 4 Mo and 1 Si": 1, "O to 3 Mo and 1 Si": 1}, "copies_under_a_slab_atom": 3, "it_rebuilds_the_face": "It moves atoms of the slab by up to about 1.2 Å."}, "search": "The learned potential PET-MAD began 18 scans and 40 guesses with the bonds half made, tried tops in 112 further arrangements of the spectators, and refined the lowest. DFT tried 3 of its lowest paths, and a lower one may exist. Moves between sites, of the spectators too, are taken to be faster than the step.", "known_errors": ["Against 15 barriers of small molecules on Ru, Rh, Ir and NiAl, derived from measurements (three are those of functionals that match molecular beams, one of them RPBE), the mean absolute error was 0.41 eV (46% of the mean size) in rev-vdW-DF2, 0.50 (55%) in r²SCAN+rVV10, 0.35 (39%) in optB88-vdW and 0.16 (18%) in RPBE. On average rev-vdW-DF2 put the 7 from the gas 0.56 eV (77%) too low, the 5 splittings on the surface 0.29 eV (31%) too low and the 3 recombinations 0.28 eV (22%) too high. In rev-vdW-DF2, 29 differences between them of over 0.2 eV (0.87 on average) were 58% off, and 86% had the right sign. So rev-vdW-DF2 missed our pass mark (0.2 eV and 25%, with differences under 50% off and 85% right in sign). RPBE met it. Trends between faces are barely tested. No measured case had a halogen, a precursor or a large ligand, or was on Mo or a silicide.", "That check is of clean faces. Among spectators only two values were checked, water's binding among O on Ru and CO's barrier to burning among O on Rh (with 0.44 of a layer, against the measured 0.5), and the mean absolute error was 0.18 eV (20% of the mean size) in rev-vdW-DF2, 0.33 (37%) in r²SCAN+rVV10, 0.18 (21%) in optB88-vdW and 0.27 (30%) in RPBE. These are too few for a pass.", "A lower arrangement may exist. A fragment that is no step's reactant has seldom had such a start.", "Of 161 random states and tops on covered faces, a search twice as long from another seed found one lower by over 0.1 eV for 29 (18%), by 1.12 eV at most, and only a higher one for 25. It found one for 1 of the 2 that had none.", "In 14 random cases with no spin in the narrower cells, VASP's r²SCAN+rVV10 gave the saddles' heights over their two ends within 0.008 eV of this program's on average (1.0% of their mean size), and 0.04 eV at worst."], "outcome": "The top is a saddle that was converged on DFT's forces, with a negative curvature along its mode. DFT relaxations from its two sides gave the structures before and after it. Those could stop at 0.05 eV/Å, so either may be a shelf and no true minimum. The saddle's mode hardly changes the reacting Si–H distance, so it's mainly another motion, such as a turn, a slide or an approach to the slab.", "top_above_the_reactants_eV": {"covered": {"r²SCAN+rVV10": 1.42, "optB88-vdW": 1.3, "RPBE": 1.7}, "clean": {"rev-vdW-DF2": 0.1, "r²SCAN+rVV10": 0.14, "optB88-vdW": 0.1, "RPBE": 0.1}}, "top_above_the_free_molecule_eV": {"covered": {"r²SCAN+rVV10": -0.29, "optB88-vdW": -0.1, "RPBE": 1.15, "signs": "differ"}, "clean": {"rev-vdW-DF2": -1.77, "r²SCAN+rVV10": -1.82, "optB88-vdW": -1.64, "RPBE": -0.81}}, "top_above_the_products_eV": {"covered": {"r²SCAN+rVV10": 3.81, "optB88-vdW": 3.66, "RPBE": 3.95}, "clean": {"rev-vdW-DF2": 0.31, "r²SCAN+rVV10": 0.22, "optB88-vdW": 0.34, "RPBE": 0.01}}, "reaction_energy_eV": {"covered": {"r²SCAN+rVV10": -2.38, "optB88-vdW": -2.35, "RPBE": -2.25, "signs": "agree"}, "clean": {"rev-vdW-DF2": -0.21, "r²SCAN+rVV10": -0.08, "optB88-vdW": -0.24, "RPBE": 0.09}}, "rise_of_the_top_from_the_clean_face_eV": {"r²SCAN+rVV10": 1.53, "optB88-vdW": 1.54, "RPBE": 1.95, "signs": "agree"}, "rates": {"about": "By transition-state theory, at kT/h over the highest in free energy of the top and the two sides, with no tunnelling, diffusion or count of equivalent paths. Where two fragments meet, a constant is per site, and is to be multiplied by both coverages. The adsorbate's atoms vibrate harmonically on a rigid slab, with imaginary modes and those under 50 cm⁻¹ raised to that, which understates the entropy of what is loosely bound. They leave out the layer's own vibrations and the entropy of its arrangements.", "°C": [200, 300, 400], "forward": {"rev-vdW-DF2_zero_point_change_to_the_top_eV": -0.06, "rev-vdW-DF2_prefactor_over_the_top_at_300_°C_per_s": "1.0e+12", "log10_rate_constant_per_s": {"rev-vdW-DF2": [-1.9, 0.6, 2.3], "r²SCAN+rVV10": [-2.5, 0.0, 1.8], "optB88-vdW": [-1.3, 1.1, 2.7], "RPBE": [-5.5, -2.5, -0.3], "range": [4.2, 3.6, 3.0], "range_without_RPBE": [1.2, 1.1, 0.9]}}, "backward": {"rev-vdW-DF2_zero_point_change_to_the_top_eV": -0.08, "rev-vdW-DF2_prefactor_over_the_top_at_300_°C_per_s": "2.9e+12", "log10_rate_constant_per_s": {"rev-vdW-DF2": [-25.9, -19.1, -14.4], "r²SCAN+rVV10": [-27.3, -20.3, -15.4], "optB88-vdW": [-25.7, -19.0, -14.3], "RPBE": [-28.8, -21.6, -16.5], "range": [3.1, 2.6, 2.2], "range_without_RPBE": [1.6, 1.3, 1.1]}}, "from_the_gas": {"about": "Of an ideal gas that is trapped at every collision, and then either leaves or takes this step, on 15 sites a nm². It assumes a free way to where the path begins, which may be a ready hole in the layer, so the real chance may be orders of magnitude lower.", "collisions_per_site_and_s_at_10_Pa": [4800.0, 4400.0, 4000.0], "log10_chance_per_collision_if_the_way_in_is_free": {"rev-vdW-DF2": [-5.8, -5.6, -5.4], "r²SCAN+rVV10": [-2.0, -2.5, -2.8], "optB88-vdW": [-4.1, -4.2, -4.2], "RPBE": [-17.4, -15.1, -13.5], "range": [15.4, 12.6, 10.7], "range_without_RPBE": [3.8, 3.1, 2.6]}}}, "in_rev-vdW-DF2": {"apart": {"SiH2I2*": "I to 1 Si", "H*": "H to 1 Si", "SiHI2*": "Si to 1 Si"}, "along_the_path": {"before": {"eV_against_the_top_on_the_structures_mesh": -0.72, "parting_Si2–H4_Å": 1.48, "bonded": "I to 1 Si"}, "top": {"eV_against_the_top_on_the_structures_mesh": 0.0, "parting_Si2–H4_Å": 1.71, "bonded": "H to 1 Si"}, "after": {"eV_against_the_top_on_the_structures_mesh": -1.1, "parting_Si2–H4_Å": 4.14, "bonded": "I to 1 Si (×2); H to 1 Si"}}, "at_the_top": {"bonds_to_the_slab_Å": {"H4–Si(s)": [1.67]}, "own_bonds_Å": {"I1–Si2": 2.46, "Si2–H3": 1.49, "Si2–H4": 1.71, "Si2–I5": 2.41}, "bader_charge_e": 0.03, "bader_charges_e": {"I1": -0.34, "Si2": 1.93, "H3": -0.59, "H4": -0.62, "I5": -0.35}, "work_function_eV": {"the_layer_alone": 6.03, "with_it": 4.82}, "wavenumbers_cm-1": "24 26 31 40 51 89 185 307 397 526 668 740 781 1292 2152", "to_the_nearest_spectators_Å": ["H4–O(l) 2.53", "H4–O(l) 2.67", "H4–O(l) 2.80"], "structure_Å": "I1 0.00 0.00 2.37; Si2 2.33 -0.66 2.82; H3 2.80 0.12 3.99; H4 3.33 -0.01 1.59; I5 2.72 -3.03 3.05; Si(s) 3.92 0.61 0.15; O(l) 2.56 0.81 -0.68; O(l) 4.73 -0.63 -0.60; O(l) 5.06 1.74 0.24"}}, "notes": ["SiH2I2* is bound differently on the clean face (Si to 2 Mo and 2 Si; H to 1 Mo (×2)), so the two faces' values are of unlike states.", "The two faces' tops are bound in unlike ways, so their difference includes a change of path."], "doubts": ["The barrier to getting through the layer from the gas has no estimate here, and may be what limits this step.", "Some of these results are doubtful; see the notes after them."], "notes_on_the_results": {"doubts": ["SiH2I2*, with the layer, moves an atom of the slab by about 1.77 Å, so it doesn't simply lie on the face as that was cut.", "On PET-MAD 30 of 112 starts of SiH2I2* broke up, so it may split where it reaches the slab, as most of those starts put it in a ready hole in the layer. Its state is only the lowest that stayed whole.", "In rev-vdW-DF2 2 of 5 starts of SiH2I2* on the clean face didn't stay as they were. The lowest of those became SiHI2* + H*, 0.04 eV below the given state, which may be short-lived.", "On PET-MAD 36 of 112 starts of SiH2I2* on the clean face broke up, so it may split as it lands. Its state is only the lowest that stayed whole.", "H*, with the layer, moves an atom of the slab by about 1.78 Å, so it doesn't simply lie on the face as that was cut.", "SiHI2*, with the layer, moves an atom of the slab by about 1.8 Å, so it doesn't simply lie on the face as that was cut.", "In rev-vdW-DF2 1 of 5 starts of SiHI2* on the clean face didn't stay as they were. The lowest of those became SiI2* + H*, 0.47 eV above the given state, which may be short-lived.", "On a rigid slab the saddle has no imaginary mode, so its lowest one is left out of the rates.", "The top, with the layer, moves an atom of the slab by about 1.23 Å, so it doesn't simply lie on the face as that was cut."]}, "run_times": ["a search for a fragment's layers with the learned potential PET-MAD (104 atoms): 3,660 s on 16 vCPUs (AMD EPYC).", "anneals by molecular dynamics, and relaxations with a learned potential, and not DFT (95 atoms): 125 s on one shared H100.", "relaxations with a learned potential, and not DFT (95 atoms): 3 s on one shared H100.", "rev-vdW-DF2 relaxation of a slab in our DFT code, 5 runs (95 atoms): 105 to 196 s each on 16 vCPUs (AMD EPYC, Intel Xeon).", "rev-vdW-DF2 single point on a slab in our DFT code, with a search for lower electronic states, 4 runs (95 to 100 atoms): 63 to 1,166 s each on 16 vCPUs (AMD EPYC, Intel Xeon).", "a search for a fragment's poses with the learned potential PET-MAD (77 atoms): 943 s on 16 vCPUs (AMD EPYC).", "a search for a step's saddles with the learned potential PET-MAD, 2 runs (77 to 100 atoms): 1,110 to 4,081 s each on 16 vCPUs (AMD EPYC, Intel Xeon).", "a search for a fragment's poses among spectators with the learned potential PET-MAD (100 atoms): 1,024 s on 16 vCPUs (Intel Xeon).", "rev-vdW-DF2 search for a saddle and its ends in our DFT code, with the learned potential PET-MAD choosing the steps (100 atoms): 7,407 s on 16 vCPUs (Intel Xeon).", "r²SCAN+rVV10 single point on a slab in our DFT code, with a search for lower electronic states, 2 runs (95 to 100 atoms): 285 to 768 s each on 16 vCPUs (AMD EPYC, Intel Xeon).", "optB88-vdW single point on a slab in our DFT code, with a search for lower electronic states, 2 runs (95 to 100 atoms): 69 to 216 s each on 16 vCPUs (AMD EPYC, Intel Xeon).", "RPBE single point on a slab in our DFT code, with a search for lower electronic states, 2 runs (95 to 100 atoms): 66 to 128 s each on 16 vCPUs (Intel Xeon).", "rev-vdW-DF2 force constants of an adsorbate by finite differences in our DFT code (100 atoms): 893 s on 16 vCPUs (Intel Xeon)."]}